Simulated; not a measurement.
{"formula": "TaPtGa", "space_group": "F-43m", "property": "effective masses", "method": {"name": "r²SCAN without spin–orbit coupling or phonons, as the bare bands' conductivity masses, averaged over each edge's carriers at 300 K", "program": "The DFT code and BoltzTraP2 26.3.1", "known_error": "In our tests against HSE06 with spin–orbit coupling, r²SCAN's mean masses were 8% off for the electrons of 12 semiconductors and 13% off for the holes of nine, which were mostly too light."}, "notes": ["The distance to the next band is the least at one k-point, among the states within 0.1 eV of the edge.", "Spin–orbit coupling on its heavy atoms can change the masses markedly.", "The remaining notes are on the crystal's structure and ground state.", "In an intermetallic compound, boride, carbide or silicide of a transition metal, the gap in r²SCAN can be too wide as well as too narrow.", "With spin–orbit coupling a gap in r²SCAN is usually too narrow, so it needn't be nearer the real one than the gap without."], "caution": "Some of these results are doubtful; see the notes after them.", "values": {"electron_mass_mₑ": 0.25, "electron_density_of_states_mass_mₑ": 0.64, "effective_density_of_conduction_states_at_300_K_per_cm3": 1.3e+19, "conduction_bottom_at": "X", "distance_to_the_next_conduction_band_eV": 0.19, "hole_mass_mₑ": 0.44, "hole_density_of_states_mass_mₑ": 5.2, "effective_density_of_valence_states_at_300_K_per_cm3": 3e+20, "valence_top_at": "W", "distance_to_the_next_valence_band_eV": 0.0}, "structure": {"cell": {"a": 6.018}, "sites": [["Ta", "4a", 0, 0, 0], ["Pt", "4c", 0.25, 0.25, 0.25], ["Ga", "4b", 0.5, 0.5, 0.5]], "relaxed_in": "r²SCAN", "starting_structure": "a calculated one from the Open Quantum Materials Database"}, "ground_state": {"method": "r²SCAN", "program": "dft", "energy_above_hull_meV_per_atom": 0, "magnetic_order": "none"}, "notes_on_the_results": {"notes": ["HSE06 puts the valence top at X, so the holes' masses may differ from these."]}, "run_times": {"this_property": ["r²SCAN single point with band energies, 7 runs (3 atoms, 6×6×6 k-mesh): from 5 s (bands at 1 k-point) to 13 s (bands at 320 k-points) on 4 vCPUs (AMD EPYC), summing to 62 s.", "BoltzTraP2, band interpolation and Boltzmann transport (3 atoms, 5 bands, 702 irreducible k-points): 50 s on 4 vCPUs (AMD EPYC).", "Together these used 7.5 vCPU-minutes."]}}